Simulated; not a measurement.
{"formula": "SnP7", "space_group": "P2_1/c", "property": "Mössbauer parameters", "of": {"nucleus": "119Sn"}, "method": {"name": "r²SCAN", "program": "dft", "known_error": "In our tests its isomer shifts missed 27 measured ones by 0.12 mm/s on average, and its splittings were typically a quarter off, and too large for tin(II)."}, "notes": ["The parameters are for atoms at rest. Velocities are for the γ ray of 23.87 keV. The splitting has the sign of eQVzz, for the excited level's tabulated quadrupole moment Q of −132 mb (Stone, IAEA, INDC(NDS)-0833, 2021).", "The isomer shift is against CaSnO₃ or SnO₂, from the density at the nucleus by a straight line that is fitted to the measured shifts of 27 sites. How well it ranks similar crystals hasn't been tested.", "Spin–orbit coupling is left out, which can move the gradients at and beside Sn. In our tests it moved some heavy elements' by next to nothing, and Bi's in Bi₂Se₃ by over half."], "structure": {"cell": {"a": 9.748, "b": 6.763, "c": 12.734, "beta": 122.23}, "sites": [["Sn", "4e", 0.1815, 0.031, 0.4214], ["P", "4e", 0.0414, 0.0901, 0.8202], ["P", "4e", 0.0532, 0.0876, 0.0866], ["P", "4e", 0.2673, 0.5813, 0.4038], ["P", "4e", 0.2932, 0.5581, 0.6882], ["P", "4e", 0.3619, 0.0701, 0.801], ["P", "4e", 0.3988, 0.0803, 0.0878], ["P", "4e", 0.4052, 0.1147, 0.3617]], "relaxed_in": "r²SCAN", "starting_structure": "a guess, made by putting other elements into another crystal's structure, and relaxing or resizing it with learned potentials"}, "values": {"sites": {"Sn": {"isomer_shift_mm_per_s": 3.32, "quadrupole_splitting_mm_per_s": 1.26, "Vzz_1e21_V_per_m2": -15.2, "asymmetry": 0.14, "Vzz_axis": "at 34° to its shortest bond (to P)"}}}, "ground_state": {"method": "r²SCAN", "program": "dft", "energy_above_hull_meV_per_atom": 13, "magnetic_order": "none"}, "notes_on_the_results": {"notes": ["By Löwdin's projections, Sn's valence shell holds 1.82 s and 1.94 p electrons, of which the p orbital along the axis of Vzz holds 0.76 electrons, and the two across it 0.59 each on average. These counts move charge from anions to cations, so they compare only between sites with like neighbours, and to about 0.03 electron. In our tests an imbalance of under 0.2 electron followed the gradient poorly. In a few test crystals an s electron was worth about +3.6 mm/s of shift, and a p electron −0.4.", "The remaining notes are on the crystal's structure and ground state.", "At its size, the gap in r²SCAN is typically 20 to 40% too narrow, by our tests, and can be under half the real one."]}, "run_times": {"this_property": ["r²SCAN single point with electric field gradients (32 atoms, 60 k-points): 12 s on 16 vCPUs (AMD EPYC).", "r²SCAN single point (32 atoms, 60 k-points): 22 s on 16 vCPUs (AMD EPYC).", "Together these used 9.1 vCPU-minutes."]}}